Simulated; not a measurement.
{"material": "amorphous Al₆₂Ti₃₈ oxide", "family": "amorphous high-κ oxides", "design": {"base": "Al", "second": "Ti", "second_percent": 38, "third": null, "third_percent": 0, "fourth": null, "fourth_percent": 0, "nitrogen": 0}, "nominal_atomic_percent": {"Al": 23.05, "O": 62.83, "Ti": 14.13}, "method": "One cell of this glass, which learned potentials quenched from the melt and DFT then relaxed. One cell's values scatter about the glass's. Springs kept the hot anions from pairing. So fast a quench leaves more disorder than a real glass has, and the composition may really crystallise or unmix. VASP then calculated the cells in r²SCAN+rVV10 at one k-point, without spin. A learned potential proposes how the ions follow a strain or a field, and directions in which it slides are pinned. That can leave one cell's modulus a fifth too high. The moduli are Voigt's averages, an upper bound. Neighbours are counted within 1.32 times the cation's usual distance to its three nearest anions, and their means are over the cations. The mean bond length averages each kind of bond's median. The formation energy is from the elements' crystals and molecules, with no correction. The electrons' responses are plain r²SCAN's. The spectrum is of independent electrons on a finer mesh, with the empty bands raised by HSE06's shift. Tauc's line is fitted where α is 30,000 to 200,000 per cm, and no gap is given where it ends well below the cells' lowest transitions. The index is at 633 nm, from ε∞ in a finite field, with that spectrum's dispersion.", "check_against_measurements": {"summary": "Against measurements on dense films and bulk glasses of oxides and oxynitrides, this method's mean error, and its root-mean-square error in a change, were: density 1% low and 5% (45 cases); Young's modulus 18% low and 21% (29 cases); index 1% high and 3% (34 cases); dielectric constant κ 3% low and 37% (76 cases); Tauc gap 13% low and 23% (31 cases, and 1 with no value). Over amorphous materials of all sorts, they were 1% high and 2% for 50 bond lengths, and 1% high and 13% for 53 coordination numbers. No formation energy or thermal conductivity was compared.", "properties": {"density": {"bar": "met", "least_change_taken_as_resolved": "12%"}, "Young's modulus": {"bar": "missed, with an error in a change of 21% (23% among films), against a bar of 11% and 64% for predicting no change", "least_change_taken_as_resolved": "26%"}, "refractive index": {"bar": "missed, with an error in a change of 4.1% among films, against a bar of 3.5% and 19% for predicting no change", "least_change_taken_as_resolved": "7%"}, "dielectric constant κ": {"bar": "missed, with an error in a change of 37% (45% among films), against a bar of 15% and 90% for predicting no change", "least_change_taken_as_resolved": "57%"}, "Tauc gap": {"bar": "missed, with an error in a change of 23%, against a bar of 9% and 39% for predicting no change", "least_change_taken_as_resolved": "26%"}, "mean bond length": {"bar": "missed, with an error in a change of 2.7% among films, against a bar of 2% and 22% for predicting no change", "least_change_taken_as_resolved": "4%"}, "mean coordination number": {"bar": "missed, with an error in a change of 13% (15% among films), against a bar of 10% and 69% for predicting no change", "least_change_taken_as_resolved": "17%"}}}, "atoms_in_the_cell": {"Al": 24, "O": 64, "Ti": 14}, "density_g_per_cm3": 3.661, "youngs_modulus_gpa": 154.803, "mean_coordination": 5.289, "mean_bond_length_angstrom": 1.885, "formation_energy_ev_per_atom": -3.242, "static_dielectric_constant": 20.193, "refractive_index": 2.028, "tauc_gap_ev": 4.108, "bulk_modulus_gpa": 143.682, "shear_modulus_gpa": 58.618, "electronic_dielectric_constant": 3.946, "hse06_gap_between_levels_at_gamma_ev": 4.074, "failures": [], "structure_from_the_learned_potential": {"cubic_cell_side_angstrom": 10.219, "positions_angstrom": {"Al": [[7.878, 8.586, 6.341], [9.95, 10.141, 4.388], [7.135, 1.136, 3.437], [2.79, 6.494, 7.344], [2.953, 0.986, 4.141], [1.732, 9.62, 2.249], [3.023, 9.134, 7.835], [7.958, 1.258, 6.89], [6.545, 2.895, 5.315], [9.385, 5.511, 0.787], [4.126, 4.561, 0.27], [6.552, 5.59, 2.631], [1.119, 10.145, 9.62], [5.204, 9.24, 4.632], [10.079, 2.192, 2.803], [4.857, 1.065, 6.922], [5.462, 6.17, 8.082], [1.957, 8.374, 4.813], [9.142, 2.716, 9.689], [9.959, 7.458, 8.442], [1.033, 4.674, 8.472], [9.251, 8.702, 0.431], [5.65, 2.844, 8.772], [1.106, 0.916, 6.606]], "O": [[1.93, 0.312, 7.995], [10.012, 6.099, 4.774], [9.967, 9.15, 8.933], [4.015, 6.236, 0.814], [2.355, 1.693, 5.605], [8.466, 8.109, 2.056], [4.812, 3.321, 5.341], [2.296, 4.214, 9.827], [4.685, 9.724, 7.771], [7.19, 3.049, 9.818], [9.856, 4.84, 7.055], [9.303, 6.991, 10.049], [0.445, 9.586, 1.021], [8.918, 2.589, 1.364], [2.202, 6.661, 4.046], [5.986, 7.178, 2.034], [3.897, 2.0, 3.007], [1.153, 3.238, 2.024], [2.417, 8.804, 9.492], [7.556, 9.873, 7.533], [2.928, 9.508, 3.721], [7.875, 5.033, 1.595], [2.7, 0.668, 0.983], [2.607, 4.04, 4.623], [9.884, 4.365, 9.711], [2.421, 4.785, 7.245], [4.014, 2.431, 7.708], [8.884, 0.895, 3.282], [3.901, 7.057, 8.636], [4.425, 6.082, 6.511], [4.519, 7.686, 4.21], [7.499, 6.226, 4.237], [8.013, 3.795, 5.772], [5.524, 1.103, 9.464], [5.19, 4.622, 8.988], [0.568, 8.562, 3.446], [6.797, 2.983, 3.512], [5.127, 5.434, 3.778], [5.462, 4.269, 1.671], [0.966, 9.642, 5.613], [2.933, 4.895, 2.479], [7.109, 1.169, 5.24], [4.498, 0.461, 5.302], [6.344, 2.153, 7.211], [8.856, 7.308, 7.061], [2.76, 8.075, 1.762], [2.634, 8.039, 6.48], [9.618, 1.195, 5.915], [1.194, 6.512, 8.314], [0.042, 3.425, 4.27], [6.782, 5.84, 6.786], [6.24, 8.309, 5.771], [1.115, 2.81, 7.242], [6.292, 9.699, 3.306], [7.611, 9.444, 0.16], [4.019, 2.735, 0.35], [6.322, 7.656, 8.755], [0.593, 1.743, 9.882], [5.076, 9.222, 0.547], [0.109, 5.885, 2.275], [6.314, 1.37, 1.726], [8.74, 8.791, 4.814], [8.896, 2.301, 7.964], [1.124, 0.91, 3.309]], "Ti": [[6.701, 8.745, 1.76], [1.985, 2.603, 0.546], [3.729, 7.908, 0.163], [1.175, 4.892, 3.508], [3.59, 6.681, 2.81], [7.108, 3.168, 1.427], [5.66, 6.523, 5.276], [4.652, 1.072, 0.873], [8.496, 5.642, 6.008], [9.359, 7.369, 3.6], [6.319, 9.393, 8.972], [3.018, 3.3, 6.388], [9.824, 3.173, 6.207], [4.161, 3.735, 3.538]]}}, "structure_relaxed_by_dft": {"cubic_cell_side_angstrom": 10.203, "positions_angstrom": {"Al": [[7.847, 8.574, 6.325], [9.927, 10.108, 4.377], [7.114, 1.126, 3.436], [2.782, 6.474, 7.322], [2.939, 0.98, 4.143], [1.732, 9.598, 2.247], [3.025, 9.099, 7.828], [7.947, 1.258, 6.883], [6.534, 2.892, 5.323], [9.378, 5.518, 0.79], [4.119, 4.555, 0.276], [6.546, 5.604, 2.613], [1.12, 10.134, 9.602], [5.15, 9.227, 4.619], [10.065, 2.174, 2.799], [4.853, 1.061, 6.931], [5.455, 6.165, 8.063], [1.94, 8.345, 4.806], [9.126, 2.712, 9.682], [9.942, 7.461, 8.427], [1.022, 4.669, 8.458], [9.233, 8.704, 0.429], [5.649, 2.853, 8.759], [1.097, 0.909, 6.605]], "O": [[1.943, 0.31, 7.984], [9.985, 6.083, 4.789], [9.947, 9.152, 8.913], [3.986, 6.226, 0.808], [2.323, 1.701, 5.59], [8.454, 8.113, 2.056], [4.803, 3.315, 5.335], [2.294, 4.21, 9.817], [4.683, 9.7, 7.775], [7.188, 3.055, 9.811], [9.826, 4.817, 7.074], [9.281, 6.993, 10.031], [0.449, 9.574, 1.019], [8.913, 2.577, 1.368], [2.194, 6.634, 4.014], [5.976, 7.172, 1.989], [3.892, 1.98, 3.006], [1.15, 3.245, 2.03], [2.405, 8.789, 9.485], [7.539, 9.856, 7.521], [2.933, 9.482, 3.739], [7.878, 5.025, 1.605], [2.704, 0.667, 0.982], [2.613, 4.041, 4.614], [9.876, 4.359, 9.715], [2.406, 4.771, 7.24], [3.998, 2.428, 7.7], [8.864, 0.883, 3.273], [3.886, 7.061, 8.611], [4.419, 6.066, 6.496], [4.517, 7.656, 4.182], [7.486, 6.241, 4.214], [8.015, 3.786, 5.753], [5.522, 1.123, 9.444], [5.184, 4.621, 8.975], [0.565, 8.544, 3.442], [6.772, 2.978, 3.51], [5.127, 5.421, 3.759], [5.472, 4.275, 1.654], [0.956, 9.621, 5.611], [2.956, 4.847, 2.444], [7.096, 1.168, 5.235], [4.474, 0.469, 5.316], [6.339, 2.168, 7.198], [8.84, 7.307, 7.051], [2.768, 8.077, 1.763], [2.631, 8.02, 6.459], [9.593, 1.196, 5.903], [1.188, 6.509, 8.3], [0.042, 3.4, 4.251], [6.769, 5.834, 6.766], [6.208, 8.303, 5.756], [1.106, 2.806, 7.243], [6.251, 9.689, 3.303], [7.603, 9.452, 0.164], [4.006, 2.734, 0.358], [6.32, 7.633, 8.748], [0.6, 1.736, 9.877], [5.075, 9.227, 0.534], [0.116, 5.882, 2.274], [6.306, 1.373, 1.722], [8.718, 8.772, 4.805], [8.889, 2.288, 7.963], [1.128, 0.899, 3.299]], "Ti": [[6.695, 8.749, 1.756], [1.989, 2.606, 0.539], [3.725, 7.9, 0.16], [1.204, 4.833, 3.46], [3.581, 6.661, 2.795], [7.112, 3.171, 1.438], [5.657, 6.514, 5.256], [4.646, 1.066, 0.866], [8.499, 5.631, 6.02], [9.341, 7.334, 3.6], [6.307, 9.375, 8.96], [3.008, 3.295, 6.372], [9.819, 3.158, 6.189], [4.18, 3.714, 3.526]]}}, "run_times": ["melt and quench on the learned potential PET-MAD-S 1.6, 6 runs (97 to 102 atoms): 4,388 to 8,433 s each on 4 vCPUs (AMD EPYC).", "r²SCAN+rVV10 relaxation in VASP, 6 runs (97 to 102 atoms): 539 to 3,063 s each on 16 vCPUs (AMD EPYC, Intel Xeon).", "r²SCAN response to a field in VASP, 4 runs (97 to 102 atoms): 695 to 1,581 s each on 16 vCPUs (AMD EPYC, Intel Xeon).", "r²SCAN+rVV10 force constants in VASP, 4 runs (97 to 102 atoms): 549 to 1,720 s each on 16 vCPUs (AMD EPYC, Intel Xeon).", "r²SCAN+rVV10 elastic constants in VASP, 6 runs (97 to 102 atoms): 655 to 1,720 s each on 16 vCPUs (AMD EPYC, Intel Xeon).", "HSE06 levels in VASP, 4 runs (97 to 102 atoms): 149 to 218 s each on 16 vCPUs (AMD EPYC, Intel Xeon).", "r²SCAN optical spectrum in VASP, 4 runs (97 to 102 atoms): 309 to 739 s each on 16 vCPUs (AMD EPYC, Intel Xeon)."]}